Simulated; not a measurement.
{"formula": "SnS2", "space_group": "P-3m1", "property": "point defect", "of": {"defect": "Sn vacancy"}, "method": {"name": "HSE06 supercell at one k-point, with the atoms held where r²SCAN+rVV10 left them after a search in PBEsol, and corrected for its size", "program": "VASP 6.6.1, with our DFT code for the band gap and the permittivities, and pydefect 0.10.1 for the correction", "known_error": "This sort of defect wasn't checked systematically, but donors' levels deeper than 0.1 eV were 0.3 eV from measured ones on average, and anion vacancies' 0.5 eV."}, "notes": ["Charges from +4 to −4 were calculated, in a supercell of 54 atoms whose images lie 11.0 Å apart. There, at one mean-value k-point, away from Γ, VASP relaxed 56 defect structures with PBEsol, and then, with r²SCAN+rVV10, the best at each charge that the defect held. A relaxation stops, often at its first step in the second functional, once it is predicted to gain under 4 meV more in the first or 8 meV in the second, and that gain is counted. One that runs out of steps may have up to 50 meV left. The size correction (after Kumagai and Oba) uses a static permittivity of 5.6 to 17.0 by axis.", "The remaining notes are on the crystal's structure and ground state.", "The gap in r²SCAN+rVV10 is typically 20 to 30% too narrow, by our tests."], "caution": "Some of these results are doubtful; see the notes after them.", "structure": {"cell": {"a": 3.661, "c": 5.965}, "sites": [["Sn", "1a", 0, 0, 0], ["S", "2d", "1/3", "2/3", 0.2455]], "relaxed_in": "r²SCAN+rVV10", "starting_structure": "a measured one from the Crystallography Open Database"}, "values": {"host_band_gap_eV": 2.32, "stable_charges": [4, 2, 0, -2], "further_charges_may_be_stable": true, "transition_levels": [{"charges": "+4/+2", "above_valence_band_eV": null, "below_conduction_band_eV": null}, {"charges": "+2/0", "above_valence_band_eV": 1.0, "below_conduction_band_eV": 1.32}, {"charges": "0/-2", "above_valence_band_eV": 2.17, "below_conduction_band_eV": 0.15}]}, "ground_state": {"method": "r²SCAN+rVV10", "program": "our DFT code", "energy_above_hull_meV_per_atom": 0, "magnetic_order": "none"}, "notes_on_the_results": {"notes": ["VASP then ran HSE06 on eight of the defect's structures and on the perfect cell, with the atoms held. Those are the states that were stable in r²SCAN or might become so, and the hybrid hasn't tested any other charge. The valence-band top is the perfect cell's highest level, moved by r²SCAN's step from its k-point to the true top, and the gap of 2.3 eV is HSE06's by our DFT code. These values leave out spin–orbit coupling, which hardly changes the ground state's gap.", "A hybrid can put a charge's structures and spins in another order than r²SCAN+rVV10 does, and tends to favour bonds between anions. So any other one that r²SCAN+rVV10 had relaxed was to be repeated too, if by r²SCAN+rVV10's differences of energy it would come within 0.2 eV of being stable in HSE06, within 0.5 eV at a charge that HSE06 hadn't yet run, or within 0.8 eV where it has more such bonds than r²SCAN+rVV10's choice. That added four runs, at a charge of +2, +1, 0 and −2, but none of them changes the stable states.", "As the Fermi level rises through the gap, the defect's charge goes from +4 to +2, then 0, then −2. (+2/0) lies 1.00 eV above the valence-band top and 1.32 eV below the conduction-band bottom. It takes more than one electron at once, but there the charge +1 lies 0.04 eV higher, so near that a negative U isn't shown. (0/−2) lies 2.17 eV above the valence-band top and 0.15 eV below the conduction-band bottom. It takes more than one electron at once (negative U), and there the charge −1 lies 0.47 eV higher.", "At a charge of −2, its 6 nearest S (at first 2.57 Å away) move by up to 0.4 Å outwards and 0.7 Å inwards, and two S have formed a bond of 2.12 Å. At a charge of 0, one S atom nearby moves 2.2 Å, into the empty site, and then has 2 S at 2.11 Å. At a charge of +2, one S atom nearby moves 2.8 Å, into the empty site, and then has 3 S at 2.09 to 2.17 Å. At a charge of +4, one S atom nearby moves 2.1 Å, into the empty site, and then has 2 S at 2.03 to 2.07 Å, while 3 other S atoms move 1.1 to 2.1 Å, and 8 atoms have between them formed 5 S–S bonds of 2.03 to 2.09 Å.", "At a charge of +2, HSE06 leaves a force of 0.8 eV/Å, net of any in the perfect cell, on an atom, so that state might gain up to some tenths of an eV by relaxing.", "At a charge of −2 or above, the vacancy's holes can bond the anions around it in many ways. So further starting structures brought those anions together, or moved one towards the empty site. The most promising new structures, if any, were also relaxed in r²SCAN+rVV10, and count where it finds them clearly lower. A still lower one isn't ruled out. That near the conduction-band bottom, and at so high a charge, (0/−2) may not lie in the gap at all, given the error of the correction for the cell's size.", "At a charge of +2 it has in effect become S on Sn's site beside a vacancy of S. No barrier to that change was calculated, so a plain vacancy may persist, with other levels. Only the nearest neighbours are listed, so longer bonds may be left out.", "At one or more charges, the potentials at the distant atoms, on which the correction for the supercell's size is aligned, disagree among themselves. So that correction is unusually uncertain there, and the values that it's likeliest to spoil aren't given."]}, "run_times": {"this_property": ["Our DFT code, r²SCAN single point, 2 runs (3 atoms): 3 s (196 k-points) and 4 s (700 k-points) on 4 vCPUs.", "Our DFT code, r²SCAN single point with band energies, 4 runs (3 atoms): from 3 s (196 k-points, bands at 32 k-points) to 7 s (288 k-points, bands at 4 k-points) on 4 vCPUs, summing to 18 s.", "Our DFT code, HSE06 single point with band energies (3 atoms, 196 k-points, bands at 3 k-points): 13 s on 16 vCPUs (AMD EPYC).", "Our DFT code, r²SCAN DFPT Γ-point phonons, permittivity and Born charges with their ground state (3 atoms, 243 k-points, further k-points of its own for the field's response): 20 s on 4 vCPUs (AMD EPYC).", "pydefect, finite-size charge corrections, 74 runs: 2 to 5 s each on 4 vCPUs, summing to 3.1 min.", "Its runs, timed or not, include those on the perfect crystal, and the semilocal search for the defect's structures."]}}